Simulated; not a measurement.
{"formula": "La6As2SeS3", "space_group": "C2/m", "property": "electric field gradients and quadrupole couplings", "method": {"name": "r²SCAN+rVV10", "program": "dft", "known_error": "In our tests on 74 crystals, 83 quadrupole couplings of various elements lay typically 10% from the measured ones, and within 25% four times in five, though small ones can be far off."}, "notes": ["The gradients are for atoms at rest. Vzz is the tensor's principal value of largest size. A coupling is the size of eQVzz/h, for the isotope's tabulated quadrupole moment Q (Stone, IAEA, INDC(NDS)-0833, 2021). A site's number counts its element's sites in the structure's order."], "caution": "Some of these results are doubtful; see the notes after them.", "values": {"sites": {"La1": {"Vzz_1e21_V_per_m2": 0.87, "asymmetry": 0.27, "isotope": "139La", "quadrupole_coupling_size_MHz": 4.34, "highest_NQR_line_MHz": 0.923}, "La2": {"Vzz_1e21_V_per_m2": 3.6, "asymmetry": 0.28, "isotope": "139La", "quadrupole_coupling_size_MHz": 17.9, "highest_NQR_line_MHz": 3.81}, "La3": {"Vzz_1e21_V_per_m2": -3.98, "asymmetry": 0.1, "isotope": "139La", "quadrupole_coupling_size_MHz": 19.8, "highest_NQR_line_MHz": 4.25}, "As": {"Vzz_1e21_V_per_m2": 0.62, "asymmetry": 0.84, "Vzz_axis": "at 66° to its shortest bond (to La)", "isotope": "75As", "quadrupole_coupling_size_MHz": 4.66, "highest_NQR_line_MHz": 2.6}, "Se": {"Vzz_1e21_V_per_m2": -1.46, "asymmetry": 0.62}, "S1": {"Vzz_1e21_V_per_m2": -0.58, "asymmetry": 0.7, "isotope": "33S", "quadrupole_coupling_size_MHz": 0.966, "highest_NQR_line_MHz": 0.521}, "S2": {"Vzz_1e21_V_per_m2": -0.54, "asymmetry": 0.63, "isotope": "33S", "quadrupole_coupling_size_MHz": 0.909, "highest_NQR_line_MHz": 0.484}}}, "structure": {"cell": {"a": 18.486, "b": 4.258, "c": 8.477, "beta": 103.01}, "sites": [["La", "4i", 0.1663, 0, 0.585], ["La", "4i", 0.1697, 0, 0.0827], ["La", "4i", 0.4991, 0, 0.2587], ["As", "4i", 0.3343, 0, 0.6686], ["Se", "2a", 0, 0, 0], ["S", "2c", 0, 0, 0.5], ["S", "4i", 0.3338, 0, 0.1661]], "relaxed_in": "r²SCAN+rVV10", "starting_structure": "a calculated one from the Alexandria database"}, "ground_state": {"method": "r²SCAN+rVV10", "program": "dft", "energy_above_hull_meV_per_atom": 7, "magnetic_order": "none"}, "notes_on_the_results": {"notes": ["At As, a coarser mesh of k-points changes the gradient by 10%.", "By Löwdin's projections, As's p orbital along the axis of Vzz holds 1.31 electrons, and the two across it 1.31 each on average. These counts move charge from anions to cations, so they compare only between sites with like neighbours, and to about 0.03 electron. In our tests an imbalance of under 0.2 electron followed the gradient poorly.", "At La1, La2, La3, Se, S1 and S2, a coarser mesh of k-points may change the gradient by up to a quarter, or by 0.04 × 10²¹ V/m² where it is small.", "Where the asymmetry is near 1, Vzz's sign and axis say little."]}, "run_times": {"this_property": ["r²SCAN+rVV10 single point with electric field gradients, 2 runs (12 atoms): 18 s (288 k-points) and 30 s (648 k-points) on 16 vCPUs (AMD EPYC).", "r²SCAN+rVV10 single point (12 atoms, 288 k-points): 23 s on 16 vCPUs (AMD EPYC).", "Together these used 19 vCPU-minutes."]}}